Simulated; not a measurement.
{"formula": "SrIr6Si4", "space_group": "P-6m2", "property": "relaxed structure and formation energy", "method": {"name": "r²SCAN", "program": "our DFT code", "known_error": "On alloys and other crystals with few anions or none in our tests, it missed measured formation enthalpies by 0.05 eV per atom and volumes by 1.5% on average. Its competing phases and elements may have used any of our builds. Put on one zero, their energies agreed within 0.13 meV per atom in nine of ten, but about one magnetic run in fifty ended in another state."}, "notes": ["A learned potential took the relaxation's first steps, and DFT finished it. No distortion of lower symmetry was looked for, except any that an order of spins or orbitals brings, so the crystal may be unstable against one.", "The values with spin–orbit coupling rest on a further run, with no atom moved. All the others leave it out. In our tests on six compounds, our DFT code and VASP differed by 0.01 eV per atom on average in the coupling's effect on the formation energy.", "The hull is built from a list of measured and predicted phases of these elements, in the same method. Most of those were relaxed by a learned potential and then loosely by DFT, which in a few left the potential's cell as it was.", "In our tests the cohesive energies of 22 transition metals missed by 0.4 eV per atom on average, and a compound carries its elements' errors in proportion.", "The states at the Fermi level are averaged over about 0.1 eV.", "A label such as Ir1 counts that element's sites, in the structure's order.", "The formation energy is relative to fcc Sr (ferromagnetic in r²SCAN, unlike the real metal; the moments lower that metal by about 8 meV per Sr atom), fcc Ir and diamond Si.", "Our list of phases has no other structure of this formula, so none was compared."], "structure": {"cell": {"a": 7.031, "c": 3.838}, "sites": [["Sr", "1a", 0, 0, 0], ["Ir", "3j", 0.5328, 0.4672, 0], ["Ir", "3k", 0.2007, 0.7993, 0.5], ["Si", "1c", "1/3", "2/3", 0], ["Si", "3k", 0.8013, 0.1987, 0.5]], "relaxed_in": "r²SCAN", "before_relaxation": {"source": "a calculated one from the Alexandria database", "space_group": "P-6m2", "cell": {"a": 7.085, "c": 3.861}, "sites": [["Sr", "1a", 0, 0, 0], ["Ir", "3j", 0.5331, 0.4669, 0], ["Ir", "3k", 0.2005, 0.7995, 0.5], ["Si", "1c", "1/3", "2/3", 0], ["Si", "3k", 0.8013, 0.1987, 0.5]]}}, "values": {"formation_energy_eV_per_atom": -0.766, "energy_above_hull_meV_per_atom": 2, "cohesive_energy_eV_per_atom": 6.51, "band_gap_eV": 0.0, "states_at_fermi_level_per_eV_per_atom": 0.28, "unenhanced_sommerfeld_coefficient_mJ_per_K2_per_mol_of_atoms": 0.66, "density_g_per_cm3": 13.68, "volume_Å3_per_atom": 14.93, "magnetic_order": "none", "formation_energy_with_spin_orbit_eV_per_atom": -0.738, "band_gap_with_spin_orbit_eV": 0.0, "states_at_fermi_level_with_spin_orbit_per_eV_per_atom": 0.31, "dimensions_of_bonding": 3, "is_polar": false, "nearest_neighbours_Å": {"Ir–Si": 2.43, "Sr–Si": 3.09}, "neighbours": {"Sr": "6 Si at 3.09 Å and 12 Ir (6 at 3.11 and 6 at 3.54 Å)", "Ir1": "5 Si (1 at 2.43 and 4 at 2.52 Å), 6 Ir (2 at 2.82 and 4 at 2.88 Å) and 2 Sr at 3.54 Å", "Ir2": "4 Si (2 at 2.43 and 2 at 2.51 Å), 6 Ir (2 at 2.80 and 4 at 2.88 Å) and 2 Sr at 3.11 Å", "Si1": "9 Ir (3 at 2.43 and 6 at 2.51 Å) [tricapped trigonal prism]", "Si2": "6 Ir (2 at 2.43 and 4 at 2.52 Å), 2 Si at 2.84 Å and 2 Sr at 3.09 Å"}, "shortest_distances_of_other_pairs_Å": {"Sr–Sr": 3.84}, "lowest_mixture_of_other_formulas": [{"formula": "SrIr3Si2", "space_group": "Imma", "share_of_atoms": 0.545, "formation_energy_eV_per_atom": -0.841, "structure_is_by_analogy": true}, {"formula": "Ir3Si2", "space_group": "P-3m1", "share_of_atoms": 0.455, "formation_energy_eV_per_atom": -0.68, "structure_is_by_analogy": true}], "energy_above_that_mixture_meV_per_atom": 2}, "notes_on_the_results": {"notes": ["The relaxed crystal is itself among the listed phases, one from Alexandria.", "No lower state came from starting with parallel spins."]}, "run_times": {"relaxation_and_ground_state": ["The learned potential PET-MAD, first guess at the structure, which DFT may not use (11 atoms): 15 s on 4 vCPUs (AMD EPYC).", "Our DFT code, r²SCAN single point, 5 runs (11 atoms): from 9 s (225 k-points, light settings) to 27 s (637 k-points) on 4 vCPUs (AMD EPYC), summing to 85 s.", "Our DFT code, r²SCAN relaxation (11 atoms, 270 k-points, 5 steps): 27 s on 4 vCPUs (AMD EPYC).", "Our DFT code, r²SCAN single point with band energies (11 atoms, 360 k-points, bands at 144 k-points): 10 s on 16 vCPUs (AMD EPYC).", "Our DFT code, r²SCAN single point with density of states (11 atoms, 128 k-points, 1,024-point k-mesh for the density of states): 22 s on 4 vCPUs (AMD EPYC).", "Our DFT code, r²SCAN+SOC single point with density of states (11 atoms, 128 k-points, 1,024-point k-mesh for the density of states): 21 s on 16 vCPUs (AMD EPYC).", "Together these used 18 vCPU-minutes."]}}